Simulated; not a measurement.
{"formula": "K2HgPdF6", "space_group": "P2_1/c", "property": "orbital make-up of the electronic states", "method": {"name": "r²SCAN, with Löwdin's projections of the states", "program": "our DFT code", "known_error": "In our tests on 61 crystals, our DFT code and VASP agreed within 0.05 eV on a centre and 1 point on a share nine times in ten, but another choice of orbitals often changes a share by 10 to 60% of itself, and typically moves a centre by 0.1 eV, or by 0.3 for an early metal's d and 0.7 for a metal's p."}, "notes": ["Our DFT code projects the states on free atoms' orbitals, made orthogonal by Löwdin's method, and our own script averages over energy, so counts and shares are approximate.", "A shell's centre is the mean energy of the middle 80% of its filled states, over all its element's atoms, and its marks are the means around their 10% and 90% points. Its count includes its share of the bonds, so a formally empty shell has one too.", "What a shell has below the lowest energy that is counted, as in the 2s bands of N, O and F, is left out, so its count can be short.", "Energies are from the valence-band top, and states are counted down to −12 eV, or −17 for K 3p and Hg 5d. A shell may have gaps between its marks, so its centre is a mean and needn't be a level. Weight in a distant band can pull a mark far out, and the centre too.", "The shares of the highest filled and the lowest empty state are means over any states that are degenerate with them. Those within 0.3 eV can differ, since a flatter band nearby can outweigh that state.", "The rest of the states lies in shells that aren't named, such as most elements' outer s, or in no orbital, as between the atoms. Most metals' empty p shells aren't projected on, so their neighbours' counts and shares take in part of that weight.", "These states are calculated without spin–orbit coupling, which would split Hg 5d.", "The remaining notes are on the crystal's structure and ground state.", "In our tests on compounds of Rh, Ir, Pd, Pt or Au with oxygen or a halogen, the gap in r²SCAN was typically 30 to 50% narrower than HSE06's, which may itself be too wide.", "With spin–orbit coupling a gap in r²SCAN is usually too narrow, so it needn't be nearer the real one than the gap without."], "structure": {"cell": {"a": 5.024, "b": 6.178, "c": 12.588, "beta": 116.93}, "sites": [["K", "4e", 0.2798, 0.0643, 0.7429], ["Hg", "2a", 0, 0, 0], ["Pd", "2d", 0.5, 0, 0.5], ["F", "4e", 0.1119, 0.0201, 0.1791], ["F", "4e", 0.3324, 0.6811, 0.0835], ["F", "4e", 0.4568, 0.2428, 0.0835]], "relaxed_in": "r²SCAN", "starting_structure": "a calculated one from the Alexandria database"}, "values": {"filled_shells": {"K 3p": {"electrons_per_atom": 6.0, "centre_eV": -11.46, "lower_mark_eV": -11.6, "upper_mark_eV": -11.4}, "Hg 5d": {"electrons_per_atom": 9.8, "centre_eV": -5.06, "lower_mark_eV": -6.4, "upper_mark_eV": -2.3}, "Pd 4d": {"electrons_per_atom": 8.4, "centre_eV": -1.04, "lower_mark_eV": -4.9, "upper_mark_eV": -0.1}, "F 2p": {"electrons_per_atom": 5.7, "centre_eV": -3.47, "lower_mark_eV": -5.5, "upper_mark_eV": -1.9}}, "shares_within_0.3_eV_of_the_valence_band_top_percent": {"Pd 4d": 74, "F 2p": 21, "Hg 5d": 1, "the rest": 4}, "shares_within_0.3_eV_of_the_conduction_band_bottom_percent": {"Pd 4d": 58, "F 2p": 32, "Hg 5d": 1, "the rest": 9}, "shares_of_the_highest_filled_state_percent": {"Pd 4d": 69, "F 2p": 26, "Hg 5d": 3, "the rest": 1}, "shares_of_the_lowest_empty_state_percent": {"Pd 4d": 52, "F 2p": 31, "Hg 5d": 2, "the rest": 15}}, "ground_state": {"method": "r²SCAN", "program": "our DFT code", "energy_above_hull_meV_per_atom": 23, "magnetic_order": "none"}, "notes_on_the_results": {"notes": ["The highest energy at which K 3p holds most of the states is −11.31 eV, and the next band begins 4.65 eV above that."]}, "run_times": {"this_property": ["Our DFT code, r²SCAN single point with density of states (20 atoms, 60 k-points, 495-point k-mesh for the density of states): 63 s on 16 vCPUs (Intel Xeon)."]}}